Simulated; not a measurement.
{"formula": "RuAl2", "space_group": "Fddd", "property": "quasiparticle band gap", "method": {"name": "G₀W₀ from HSE06 with the DFT code's correction for the incomplete basis, without phonons or spin–orbit coupling, but for the values that name the coupling", "program": "The DFT code, with the basis correction from", "known_error": "In our tests on 16 compounds of Ru, Pd, Os or Pt, G₀W₀ from HSE06 with the basis correction and the self-energy's diagonal alone missed 11 measured band gaps by 0.3 eV on average (by 53% in the median) and by 0.7 at worst, and was too wide in 10 and too narrow in 1. It lay from 0.14 eV above to 1.04 eV above the 5 measured optical gaps, which excitons can lower, and differed from them by 27% in the median. Spin–orbit coupling was included in 3 of those tests."}, "notes": ["For the gap with spin–orbit coupling, each band edge is moved as the coupling moves it in r²SCAN.", "Coordinates of k are in the reciprocal axes of the conventional cell."], "values": {"band_gap_eV": 0.55, "gap_type": "indirect", "valence_top_at": "Γ", "conduction_bottom_at": "near k = (0.65, 0, 0)", "least_direct_gap_eV": 1.6, "least_direct_gap_at": "near k = (0.17, 0.67, 1)", "numerical_error_eV": 0.25, "quasiparticle_weight_at_valence_top": 0.8, "quasiparticle_weight_at_conduction_bottom": 0.75, "gap_between_the_same_states_in_HSE06_eV": 0.59, "gap_between_the_same_states_with_bare_exchange_eV": 4.7, "band_gap_with_spin_orbit_eV": 0.54, "least_direct_gap_with_spin_orbit_eV": 1.59}, "measured": ["Measured: band gap 0.3 eV (polycrystal, 95% dense, Arrhenius fit of resistivity above 500 K)."], "structure": {"origin_choice": 2, "cell": {"a": 4.706, "b": 7.979, "c": 8.783}, "sites": [["Ru", "8a", 0.125, 0.125, 0.125], ["Al", "16f", 0.125, 0.454, 0.125]], "relaxed_in": "r²SCAN", "starting_structure": "a calculated one from the Materials Project"}, "ground_state": {"method": "r²SCAN", "program": "dft", "energy_above_hull_meV_per_atom": 0, "band_gap_eV": 0.17, "magnetic_order": "none"}, "notes_on_the_results": {"notes": ["On 216 k-points, with the screening and the empty bands cut off at 100 eV, G₀W₀'s gap is an unconverged 1.09 eV between the final edge states. Extrapolating the mesh, from 64 and 216 points, changes that by 0.00 eV. The DFT code's own correction for the incomplete basis, taken from two further runs on that finer mesh, one without it and one with it and with the program's own choice of bands and screening cutoff, changes it by −0.54 eV. An edge lies between the mesh's points, where the correction is interpolated. The numerical error is about ±0.25 eV, mostly from the basis. The basis's share of that error isn't measured for this crystal, but is taken as 40% of the correction, and at least 0.25 eV.", "The compact d levels of Ru converge very slowly with the basis in GW, so where they form a band edge, the gap rests on the DFT code's correction for that basis, and may be off by a few tenths of an eV. Its accuracy isn't established for Ru, where the error may be larger.", "Spin–orbit coupling changes r²SCAN's gap by under 0.02 eV.", "As is usual, this G₀W₀ takes only the self-energy's diagonal, and linearises the quasiparticle equation. The weights Z are from the runs without the basis correction.", "The DFT code gives the quasiparticle levels and their correction for the basis, and our own scripts extrapolate them in k-points and interpolate them onto a denser mesh of k-points."]}, "run_times": {"this_property": ["G₀W₀@HSE06 quasiparticle energies with their ground state (6 atoms, 4×4×4 k-mesh, 209 bands, 100 eV screening cutoff): 2.1 min on 4 vCPUs (AMD EPYC).", "G₀W₀@HSE06 quasiparticle energies with their ground state (6 atoms, 6×6×6 k-mesh, 209 bands, 100 eV screening cutoff): 8.7 min on 16 vCPUs (AMD EPYC).", "r²SCAN single point with band energies, 2 runs (6 atoms, 256 k-points): 3 s (bands at 53 k-points) and 4 s (bands at 3 k-points) on 4 vCPUs (AMD EPYC).", "G₀W₀@HSE06 quasiparticle energies without the basis correction, with their ground state (6 atoms, 6×6×6 k-mesh, 209 bands, 100 eV screening cutoff): 4.0 min on 4 vCPUs (Intel Xeon).", "G₀W₀@HSE06 quasiparticle energies with the basis correction, with their ground state (6 atoms, 6×6×6 k-mesh, 141 bands, 100 eV screening cutoff): 3.4 min on 4 vCPUs (Intel Xeon).", "r²SCAN+SOC single point with band energies (6 atoms, 180 k-points, with a search for the band edges): 17 s on 16 vCPUs (Intel Xeon).", "Together these used 3.0 vCPU-hours."]}}